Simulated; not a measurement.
{"formula": "Tl2HfF6", "space_group": "P-3m1", "property": "relaxed structure and formation energy", "method": {"name": "r²SCAN", "program": "our DFT code", "known_error": "On oxides and halides in our tests, it missed measured formation enthalpies by 0.07 eV per atom and volumes by 1% on average. Its competing phases and elements may have used any of our builds. Put on one zero, their energies agreed within 0.13 meV per atom in nine of ten, but about one magnetic run in fifty ended in another state."}, "notes": ["A learned potential took the relaxation's first steps, and DFT finished it. No distortion of lower symmetry was looked for, except any that an order of spins or orbitals brings, so the crystal may be unstable against one.", "The values with spin–orbit coupling rest on a further run, with no atom moved. All the others leave it out. In our tests on six compounds, our DFT code and VASP differed by 0.01 eV per atom on average in the coupling's effect on the formation energy.", "The hull is built from a list of measured and predicted phases of these elements, in the same method. Most of those were relaxed by a learned potential and then loosely by DFT, which in a few left the potential's cell as it was.", "In our tests the cohesive energies of 22 transition metals missed by 0.4 eV per atom on average, and a compound carries its elements' errors in proportion.", "Without spin–orbit coupling, which lowers free atoms of Tl, Pb, Bi and Po, the cohesive energy is too high.", "The formation energy is relative to hcp Tl, hcp Hf and F₂ molecules.", "The gap of a halide in r²SCAN is typically 25 to 35% too narrow, by our tests.", "With spin–orbit coupling a gap in r²SCAN is usually too narrow, so it needn't be nearer the real one than the gap without."], "structure": {"cell": {"a": 6.101, "c": 4.807}, "sites": [["Tl", "2d", "1/3", "2/3", 0.3332], ["Hf", "1a", 0, 0, 0], ["F", "6i", 0.1575, 0.8425, 0.7674]], "relaxed_in": "r²SCAN", "before_relaxation": {"source": "a calculated one, made by putting other elements into a structure from the Materials Project or the Crystallography Open Database and relaxing it with the learned potential PET-OMat", "space_group": "P-3m1", "cell": {"a": 6.234, "c": 4.962}, "sites": [["Tl", "2d", "1/3", "2/3", 0.3498], ["Hf", "1a", 0, 0, 0], ["F", "6i", 0.1545, 0.8455, 0.7729]]}}, "values": {"formation_energy_eV_per_atom": -3.166, "energy_above_hull_meV_per_atom": 10, "cohesive_energy_eV_per_atom": 4.92, "band_gap_eV": 5.4, "gap_is_direct": false, "least_direct_gap_eV": 5.55, "density_g_per_cm3": 7.51, "volume_Å3_per_atom": 17.22, "magnetic_order": "none", "formation_energy_with_spin_orbit_eV_per_atom": -3.119, "band_gap_with_spin_orbit_eV": 5.13, "least_direct_gap_with_spin_orbit_eV": 5.26, "dimensions_of_bonding": 3, "is_polar": false, "nearest_neighbours_Å": {"Hf–F": 2.01, "Tl–F": 2.79}, "neighbours": {"Tl": "12 F (3 at 2.79, 6 at 3.09 and 3 at 3.29 Å)", "Hf": "6 F at 2.01 Å [HfF₆ octahedron]", "F": "1 Hf at 2.01 Å and 4 Tl (1 at 2.79, 2 at 3.09 and 1 at 3.29 Å)"}, "shortest_distances_of_other_pairs_Å": {"Tl–Hf": 3.87, "Tl–Tl": 3.87}, "lowest_mixture_of_other_formulas": [{"formula": "Tl5Hf2F13", "space_group": "C2/m", "share_of_atoms": 0.741, "formation_energy_eV_per_atom": -3.043, "structure_is_from": "our own calculations"}, {"formula": "TlHfF5", "space_group": "P2_1/c", "share_of_atoms": 0.259, "formation_energy_eV_per_atom": -3.516, "structure_is_from": "the Materials Project"}], "energy_above_that_mixture_meV_per_atom": 0}, "notes_on_the_results": {"notes": ["Through its 12 F, Tl shares faces with 8 Tl and 3 Hf, and corners with 6 Tl and 3 Hf. Through its 6 F, Hf shares faces with 6 Tl, and corners with 6 Tl.", "The crystal lies 10 meV per atom above another structure of this formula, one built by analogy with a form of K₂HfF₆, in space group C2/c. That structure has a formation energy of −3.176 eV per atom and 15.8 Å³ per atom, and is listed with 18 atoms in its primitive cell. On its own mesh of k-points, that structure's gap is 4.2 eV in r²SCAN.", "The relaxed crystal is itself among the listed phases, one built by analogy with a form of Tl₂TiF₆.", "No moments survive from a start with parallel spins.", "The band gap is indirect, from L to K. The least direct gap lies at K."]}, "run_times": {"relaxation_and_ground_state": ["Our DFT code, r²SCAN single point, 2 runs (9 atoms): 8 s (80 k-points, spin-polarised) and 9 s (48 k-points) on 4 vCPUs (Intel Xeon).", "Our DFT code, r²SCAN relaxation (9 atoms, 80 k-points, 5 steps): 16 s on 4 vCPUs (Intel Xeon).", "Our DFT code, r²SCAN relaxation (9 atoms, 252 k-points, 2 steps): 6 s on 16 vCPUs (Intel Xeon).", "Our DFT code, r²SCAN single point with band energies, 3 runs (9 atoms, 80 k-points): from 9 s (bands at 23 k-points) to 15 s (bands at 70 k-points) on 4 vCPUs (Intel Xeon), summing to 35 s.", "Our DFT code, r²SCAN+SOC single point with band energies (9 atoms, 48 k-points, bands at 9 k-points): 26 s on 4 vCPUs (Intel Xeon).", "Our DFT code, r²SCAN+SOC single point with band energies (9 atoms, 48 k-points, with a search for the band edges over many further k-points): 8 s on 16 vCPUs (Intel Xeon).", "Together these used 10 vCPU-minutes."]}}